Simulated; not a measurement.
{"formula": "Zr3NbN", "space_group": "Pm-3m", "property": "relaxed structure and formation energy", "method": {"name": "r²SCAN", "program": "dft", "known_error": "On compounds other than oxides and halides in our tests, it missed measured formation enthalpies by 0.06 eV per atom and volumes by 1.6% on average. Its competing phases and elements may have used any of our builds. Put on one zero, their energies agreed within 0.13 meV per atom in nine of ten, but about one magnetic run in fifty ended in another state."}, "notes": ["A learned potential took the relaxation's first steps, and DFT finished it. No distortion of lower symmetry was looked for, except any that an order of spins or orbitals brings, so the crystal may be unstable against one.", "The hull is built from a list of measured and predicted phases of these elements, in the same method. Most of those were relaxed by a learned potential and then loosely by DFT, which in a few left the potential's cell as it was.", "In our tests the cohesive energies of 22 transition metals missed by 0.4 eV per atom on average, and a compound carries its elements' errors in proportion.", "The states at the Fermi level are averaged over about 0.1 eV.", "The formation energy is relative to ω-Zr (lower in r²SCAN than its usual form), bcc Nb and N₂ molecules.", "Our list of phases has no other structure of this formula, so none was compared."], "structure": {"cell": {"a": 4.497}, "sites": [["Zr", "3c", 0, 0.5, 0.5], ["Nb", "1a", 0, 0, 0], ["N", "1b", 0.5, 0.5, 0.5]], "relaxed_in": "r²SCAN", "before_relaxation": {"source": "a calculated one from the Alexandria database", "space_group": "Pm-3m", "cell": {"a": 4.515}, "sites": [["Zr", "3c", 0, 0.5, 0.5], ["Nb", "1a", 0, 0, 0], ["N", "1b", 0.5, 0.5, 0.5]]}}, "values": {"formation_energy_eV_per_atom": -0.751, "energy_above_hull_meV_per_atom": 78, "cohesive_energy_eV_per_atom": 6.41, "band_gap_eV": 0.0, "states_at_fermi_level_per_eV_per_atom": 0.57, "unenhanced_sommerfeld_coefficient_mJ_per_K2_per_mol_of_atoms": 1.35, "density_g_per_cm3": 6.95, "volume_Å3_per_atom": 18.19, "magnetic_order": "none", "dimensions_of_bonding": 3, "is_polar": false, "nearest_neighbours_Å": {"Zr–N": 2.25, "Zr–Nb": 3.18}, "neighbours": {"Zr": "2 N at 2.25 Å (180° apart), 8 Zr at 3.18 Å and 4 Nb at 3.18 Å", "Nb": "12 Zr at 3.18 Å [cuboctahedron]", "N": "6 Zr at 2.25 Å [NZr₆ octahedron]"}, "lowest_mixture_of_other_formulas": [{"formula": "Zr4N", "space_group": "Cmce", "share_of_atoms": 0.5, "formation_energy_eV_per_atom": -0.83, "structure_is_from": "Alexandria"}, {"formula": "Zr2N", "space_group": "P4_2/mnm", "share_of_atoms": 0.3, "formation_energy_eV_per_atom": -1.38, "structure_is_from": "the Materials Project"}, {"formula": "Nb", "share_of_atoms": 0.2}], "energy_above_that_mixture_meV_per_atom": 78}, "notes_on_the_results": {"notes": ["No lower state came from starting with parallel or opposed spins."]}, "run_times": {"relaxation_and_ground_state": ["The learned potential PET-MAD, first guess at the structure, which DFT may not use (5 atoms): 16 s on 4 vCPUs (Intel Xeon).", "r²SCAN single point, 10 runs: from 6 s (5 atoms, 5×5×5 k-mesh, spin-polarised) to 33 s (10 atoms, 216 k-points, spin-polarised, light settings) on 4 vCPUs (Intel Xeon), summing to 2.3 min.", "r²SCAN relaxation (5 atoms, 500 k-points, 4 steps): 10 s on 4 vCPUs (Intel Xeon).", "r²SCAN single point with band energies (5 atoms, 500 k-points, bands at 118 k-points): 14 s on 4 vCPUs (Intel Xeon).", "Together these used 12 vCPU-minutes."]}}